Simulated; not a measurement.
{"title": "Mn dissolved in NbB₂", "series": ["Guests in NbB₂, between the sites", "Guests in NbB₂, on the B site", "Guests in NbB₂, on the Nb site", "Mn in conducting borides, oxides and phosphides, between the sites", "Mn in conducting borides, oxides and phosphides, on a metal's site", "Mn in conducting borides, oxides and phosphides, on a non-metal's site"], "method": "Plane-wave PAW DFT in our DFT code, in a neutral periodic cell of the ideal crystal, of fixed size, at 0 K, with no zero-point energy or spin–orbit coupling. The learned potential PET-OMat-S 1.0 proposed starting structures, and gives none of the values. r²SCAN relaxed them with quicker settings: a 2×2×2 k-mesh, a smearing of 0.2 eV, coarser grids, larger cores for a host's late metals, and plane waves that fade out around 390 eV. r²SCAN's energies are single points at those structures, on a 6×6×5 mesh (interpolated from a coarser one) with that cutoff at 510 eV and a search for lower electronic and magnetic states, and are extrapolated from a smearing of 0.1 eV to none. PBEsol, RPBE and optB86b-vdW gave single points on the coarse mesh, with spin only where r²SCAN has moments and with those structures stretched to each one's own lattice, and take r²SCAN's correction for the mesh.", "definitions": "A solution energy is that of putting one guest atom in the crystal, and is positive where that costs energy. The guest comes from face-centred cubic Mn (not the measured α phase), begun antiferromagnetic, whose atoms' moments, in μB, are 3.7 in r²SCAN, 0.8 in PBEsol, 2.1 in RPBE and 1.3 in optB86b-vdW. A removed host atom joins its own pure element (body-centred cubic Nb; α-rhombohedral B), so energies for different sites aren't for one equilibrium. A relaxation volume is by how much the defect would swell the crystal at a fixed shape (which the bulk modulus also assumes), from the cell's pressure. The strain energy is roughly what that swelling would take off the solution energy, and hasn't been taken off.", "known_errors": "These solution energies haven't been checked against measurements. In tests, a final mesh 1.6 times as dense moved 9 solution energies by 0.03 eV on average (0.9% of their size, and 0.06 eV at most). Cells of twice the size moved 15 solution energies by 0.05 eV on average (1.4% of their size, and 0.19 eV at most). VASP in our DFT code's place moved 9 solution energies by 0.01 eV on average (0.3% of their size, and 0.03 eV at most).", "host": {"name": "NbB₂", "structure": "AlB₂ type", "space_group": "P6/mmm (191)", "r²SCAN lattice constants, Å": [3.102, 3.102, 3.324], "r²SCAN bulk modulus, GPa": 297, "supercell": "192 sites, at least 12.41 Å from their images", "formation energy, eV per atom": {"r²SCAN": -0.75, "PBEsol": -0.79, "RPBE": -0.71, "optB86b-vdW": -0.74}, "r²SCAN mean Bader charges, e": {"Nb": 1.42, "B": -0.71}}, "sites": {"on the Nb site": {"solution energy, eV": {"against pure Nb": {"r²SCAN": 1.14, "PBEsol": 1.69, "RPBE": 1.33, "optB86b-vdW": 1.5}}, "agreement": "r²SCAN, PBEsol, RPBE and optB86b-vdW put it from 1.14 to 1.69 eV, a spread of 48% of r²SCAN's value.", "in r²SCAN": {"guest's nearest atoms' distances, Å": {"B": [2.42, 2.42, 2.42, 2.42, 2.42, 2.42, 2.42, 2.42, 2.42, 2.42, 2.42, 2.42], "Nb": [3.1, 3.1, 3.1, 3.1, 3.1, 3.1]}, "guest's Bader charge, e": 1.05, "guest's Bader volume, Å³": 9.0, "guest's moment, μB": 3.54, "relaxation volume, Å³": -1.7, "those distances in the perfect crystal, Å": {"B": [2.44, 2.44, 2.44, 2.44, 2.44, 2.44, 2.44, 2.44, 2.44, 2.44, 2.44, 2.44], "Nb": [3.1, 3.1, 3.1, 3.1, 3.1, 3.1]}, "guest's distance from the site, Å": 0.0, "largest move of a host atom, Å": 0.02, "strain energy of the fixed cell, eV": 0.0, "atoms around the guest (x y z from it, Å)": "B 0.00 -1.77 1.65; B 0.00 1.78 1.65; B -1.54 -0.89 1.65; B -1.54 0.89 1.65; B 0.00 -1.77 -1.65; B 0.00 1.78 -1.65; B -1.54 -0.89 -1.65; B 1.54 -0.89 1.65; B -1.54 0.89 -1.65; B 1.54 0.89 1.65; B 1.54 -0.89 -1.65; B 1.54 0.89 -1.65; Nb -1.55 -2.68 0.00; Nb -3.10 0.00 0.00; Nb -1.55 2.68 0.00; Nb 1.55 -2.68 0.00; Nb 1.55 2.68 0.00; Nb 3.10 0.00 0.00; Nb 0.00 0.00 3.35; Nb 0.00 0.00 -3.35"}}, "on the B site": {"solution energy, eV": {"against pure B": {"r²SCAN": 2.14, "PBEsol": 1.86, "RPBE": 1.85, "optB86b-vdW": 1.76}}, "agreement": "r²SCAN, PBEsol, RPBE and optB86b-vdW put it from 1.76 to 2.14 eV, a spread of 18% of r²SCAN's value.", "in r²SCAN": {"guest's nearest atoms' distances, Å": {"B": [1.91, 1.91, 1.92]}, "guest's Bader charge, e": -0.41, "guest's Bader volume, Å³": 10.3, "guest's moment, μB": 0.0, "relaxation volume, Å³": 8.0, "those distances in the perfect crystal, Å": {"B": [1.79, 1.79, 1.79]}, "guest's distance from the site, Å": 0.0, "largest move of a host atom, Å": 0.13, "strain energy of the fixed cell, eV": 0.03, "atoms around the guest (x y z from it, Å)": "B 1.66 0.95 0.00; B -1.66 0.95 0.00; B 0.00 -1.92 0.00; Nb 0.00 1.82 1.71; Nb 0.00 1.82 -1.71; Nb -1.58 -0.92 -1.71; Nb 1.58 -0.92 1.71; Nb 1.58 -0.92 -1.71; Nb -1.58 -0.92 1.71; B -1.58 2.71 0.00; B 1.58 2.71 0.00; B 3.14 0.00 0.00; B -3.14 0.00 0.00; B -1.56 -2.73 0.00; B 1.56 -2.73 0.00; B 0.00 -0.01 3.32; B 0.00 -0.01 -3.32"}}, "added, as an interstitial": {"solution energy, eV": {"r²SCAN": 6.04, "PBEsol": 5.77, "RPBE": 5.56, "optB86b-vdW": 5.55}, "agreement": "r²SCAN, PBEsol, RPBE and optB86b-vdW put it from 5.55 to 6.04 eV, a spread of 8% of r²SCAN's value.", "in r²SCAN": {"form": "The guest is on a site of B, 0.1 Å from its centre. Empty or shared site: B (1.7 Å from the guest). An atom of B (1.9 Å from the guest) lies off the sites, 1.54 Å from an atom of B. An atom of B (1.9 Å from the guest) lies off the sites, 1.54 Å from an atom of B.", "guest's nearest atoms' distances, Å": {"B": [1.92, 1.92, 1.94, 1.94]}, "guest's moment, μB": 0.0, "relaxation volume, Å³": 17.7, "atoms around the guest (x y z from it, Å)": "B -1.62 -1.04 0.00; B 1.62 -1.03 0.00; B 0.00 1.78 -0.77; B 0.00 1.78 0.77; Nb 0.00 -1.91 -1.73; Nb 0.00 -1.91 1.73; Nb -1.63 0.77 -1.84; Nb -1.63 0.77 1.85; Nb 1.63 0.78 -1.84; Nb 1.63 0.77 1.85; B -1.44 2.56 0.00; B 1.44 2.56 0.00; B -3.11 -0.10 0.00; B 3.12 -0.10 0.00; B -1.57 -2.80 0.00; B 1.57 -2.80 0.00; B 0.00 -0.11 -3.37; B 0.00 -0.11 3.37; B -3.05 1.68 0.00; B 3.05 1.68 0.00", "strain energy of the fixed cell, eV": 0.16}}}, "notes_on_the_results": {"doubts": ["In r²SCAN this ideal crystal would gain by forming vacancies at any chemical potentials, so a real one probably differs from it, and nothing is given for an equilibrium."]}, "run_times": ["r²SCAN relaxation of the perfect supercell, in our DFT code (192 atoms): 84 s on 16 vCPUs (AMD EPYC).", "r²SCAN single points at the full cutoff, on the fine mesh with a search for lower electronic states, and on the coarse mesh, in our DFT code (192 atoms): 1,303 s on 32 vCPUs (Intel Xeon).", "single points in PBEsol, RPBE, optB86b-vdW, in our DFT code (192 atoms): 372 s on 8 vCPUs (Intel Xeon).", "relaxations of a reference crystal or molecule in each functional, in our DFT code, 8 runs (1 to 36 atoms): 7 to 52 s each on 8 vCPUs (AMD EPYC).", "a search for single sites' forms with the learned potential PET-OMat-S 1.0, which only proposes structures, 2 runs (192 atoms): 123 to 159 s each on 4 vCPUs (AMD EPYC).", "r²SCAN relaxations of one site, in our DFT code, 2 runs (192 atoms): 484 to 740 s each on 8 vCPUs (Intel Xeon 6975P-C, Intel Xeon Platinum 8488C).", "r²SCAN single points at the full cutoff, on the fine mesh with a search for lower electronic states, and on the coarse mesh, in our DFT code, 8 runs (192 to 193 atoms): 35 to 54 s each on one H100.", "single points in PBEsol, RPBE, optB86b-vdW, in our DFT code, 3 runs (192 to 193 atoms): 16 to 75 s each on one H100.", "a search for forms and paths with the learned potential PET-OMat-S 1.0, which only proposes structures (193 atoms): 2,532 s on 8 vCPUs (AMD EPYC).", "a stretch of the search for the lowest path, which is many r²SCAN relaxations and elastic bands, in our DFT code (193 atoms): 376 s on one H100."]}